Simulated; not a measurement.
{"fragment": "SiClF", "formula": "SiClF", "face": "Mo₃Si(110)", "about": "Part of a network of reactions for the thermal atomic layer deposition of Mo3Si on itself. The slab was cut from the crystal at rev-vdW-DF2's lattice (a = 4.891 Å), and is 6.7 Å thick, with its lowest 44% of atoms held and Si outermost. In rev-vdW-DF2 it had the lowest surface energy of 15 endings of 5 low-index faces that aren't polar, each in its smallest cell, at chemical potentials midway between those of the film's equilibria with its two neighbouring solids. In rev-vdW-DF2's tests of this slab with Cl, CO and an adatom, a finer k-mesh than the energies' moved an energy of adsorption by up to 0.008 eV (0.5%), a wider cell (where the site was the same) by 0.005 eV (0.3%), and more held layers by 0.05 eV (3.1%), where the percentages are of those energies' mean size.", "method": "Plane-wave PAW DFT. rev-vdW-DF2 made the structures and vibrations, from starts that learned potentials proposed, and r²SCAN+rVV10, optB88-vdW and RPBE are single points on those structures. optB88-vdW is close kin to rev-vdW-DF2, so their agreement shows little, and RPBE has no dispersion, so it binds large fragments too weakly. A star marks what is adsorbed. Each fragment is alone in its cell on a clean face, where a film that grows is crowded and rough. Energies are electronic, with no zero-point energy unless they say so. The slab is Mo48Si24, with its lowest 32 atoms held, in a cell of 1.35 nm² by 22.5 Å, with a dipole correction. Its k-mesh is 2×2 shifted for structures and 3×3 shifted for energies, which are extrapolated from a Gaussian smearing of 0.2 eV. Each energy had a search for lower electronic states. rev-vdW-DF2's also tested for a magnet, and the other methods have spin only where it found one. Free molecules and solids were relaxed in rev-vdW-DF2 too, in cells and meshes of their own, and each method has one cutoff for them and the slab. Atoms count as bonded within 1.22 times the sum of their covalent radii plus 0.1 Å, and hollows of different stacking aren't told apart. Wavenumbers are with the slab held still, so by the reduced mass the stretch of a bond to one of its atoms is too low, by up to about half where that atom is much the lighter.", "search": "The learned potential PET-MAD relaxed 112 starts, which were made by docking it at random sites. It then tried 64 changes to the lowest. Another learned potential relaxed 144 more starts. DFT relaxed 5 of the proposed structures.", "known_errors": ["Against 9 binding energies of H, O and small molecules on Ru, Rh and Ir, derived from measurements, the mean absolute error was 0.33 eV (29% of the mean size) in rev-vdW-DF2, 0.49 (43%) in r²SCAN+rVV10, 0.33 (29%) in optB88-vdW and 0.29 (25%) in RPBE. In rev-vdW-DF2, all of them were too strong. RPBE's error is mostly that of NH₃ and two alkanes, which it binds too weakly or not at all. In rev-vdW-DF2, 7 differences between them of over 0.2 eV (0.61 on average) were 25% off, and 100% had the right sign. So rev-vdW-DF2 missed our pass mark (0.2 eV and 25%, with differences under 50% off and 85% right in sign). Trends between faces are barely tested. No measured case had a halogen, a precursor or a large ligand, or was on Mo or a compound.", "A random 75 early fragments were searched again, about three times as hard and from another seed. In rev-vdW-DF2 that found a state over 0.1 eV lower (3% of a mean formation energy) in 6 of them, by at most 0.8 eV. The larger ones among them had had about 50 to 65 starts on PET-MAD, where later ones have 112."], "first_starts_that_became_something_else_on_PET-MAD": {"SiF* + Cl*": 2}, "formation_energy_eV": {"reaction": "HF(g) + SiH4(g) + HCl(g) → SiClF* + 3 H2(g)", "rev-vdW-DF2": -2.86, "r²SCAN+rVV10": -2.91, "optB88-vdW": -2.88, "RPBE": -2.05, "range": "0.86 eV, 32% of their mean size (0.05 eV without RPBE)", "signs": "agree"}, "in_rev-vdW-DF2": {"bonded": "Si to 2 Mo and 1 Si; Cl to 1 Mo", "bonds_to_the_slab_Å": {"Si2–Si(s)": [2.37], "Si2–Mo(s)": [2.44, 3.15], "Cl3–Mo(s)": [2.7]}, "own_bonds_Å": {"F1–Si2": 1.61, "Si2–Cl3": 2.19}, "bader_charge_e": -0.26, "bader_charges_e": {"F1": -0.86, "Si2": 1.3, "Cl3": -0.7}, "work_function_eV": {"clean": 4.7, "with_it": 4.96}, "d_band_centre_of_the_bonded_atoms_when_clean_eV": -0.28, "largest_move_of_a_slab_atom_Å": 0.16, "wavenumbers_cm-1": "75 97 101 150 188 227 270 397 836", "poses_and_their_eV_above_it_on_the_structures_mesh": [["Si to 2 Mo and 1 Si; Cl to 1 Mo", 0.0], ["Si to 2 Mo and 1 Si; Cl to 1 Mo", 0.1], ["Si to 1 Mo and 1 Si", 0.18], ["Si to 2 Mo and 2 Si; Cl to 1 Mo", 0.37]], "structure_Å": "F1 0.00 0.00 3.07; Si2 0.63 -0.40 1.64; Cl3 1.77 -2.19 2.20; Mo(s) 1.87 -2.35 -0.50; Mo(s) 1.08 0.72 -0.48; Si(s) -0.63 -1.54 -0.01"}, "run_times": ["a search for a fragment's poses with the learned potential PET-MAD (75 atoms): 313 s on 16 vCPUs (AMD EPYC).", "relaxations with a learned potential, and not DFT (75 atoms): 18 s on one shared H100.", "rev-vdW-DF2 relaxation of a slab, 6 runs (72 to 75 atoms): 31 to 188 s each on 16 vCPUs (AMD EPYC).", "rev-vdW-DF2 single point on a slab, with a search for lower electronic states, 3 runs (72 to 75 atoms): 19 to 377 s each on 16 vCPUs (AMD EPYC).", "r²SCAN+rVV10 single point on a slab, with a search for lower electronic states, 2 runs (72 to 75 atoms): 95 to 136 s each on 16 vCPUs (AMD EPYC).", "optB88-vdW single point on a slab, with a search for lower electronic states, 2 runs (72 to 75 atoms): 30 to 77 s each on 16 vCPUs (AMD EPYC).", "RPBE single point on a slab, with a search for lower electronic states, 2 runs (72 to 75 atoms): 39 to 50 s each on 16 vCPUs (AMD EPYC).", "rev-vdW-DF2 force constants of an adsorbate by finite differences in the DFT code (75 atoms): 370 s on 16 vCPUs (AMD EPYC)."]}